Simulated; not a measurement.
{"formula": "Zr4InBi2", "space_group": "I-42d", "property": "relaxed structure and formation energy", "method": {"name": "r²SCAN", "program": "dft", "known_error": "On compounds other than oxides and halides in our tests, it missed measured formation enthalpies by 0.06 eV per atom and volumes by 1.6% on average. Its competing phases and elements may have used any of our builds. Put on one zero, their energies agreed within 0.13 meV per atom in nine of ten, but about one magnetic run in fifty ended in another state."}, "notes": ["A learned potential took the relaxation's first steps, and DFT finished it. No distortion of lower symmetry was looked for, except any that an order of spins or orbitals brings, so the crystal may be unstable against one.", "The values with spin–orbit coupling rest on a further run, with no atom moved. All the others leave it out. In our tests on four compounds of Pb, formation energies lay 0.12 eV per atom below measured enthalpies on average without the coupling, and 0.03 below with it.", "The hull is built from a list of measured and predicted phases of these elements, in the same method. Most of those were relaxed by a learned potential and then loosely by DFT, which in a few left the potential's cell as it was.", "In our tests the cohesive energies of 22 transition metals missed by 0.4 eV per atom on average, and a compound carries its elements' errors in proportion.", "Without spin–orbit coupling, which lowers free atoms of Tl, Pb, Bi and Po, the cohesive energy is too high.", "The states at the Fermi level are averaged over about 0.1 eV.", "The formation energy is relative to ω-Zr (lower in r²SCAN than its usual form), tetragonal In and rhombohedral Bi.", "Our list of phases has no other structure of this formula, so none was compared."], "values": {"formation_energy_eV_per_atom": -0.383, "energy_above_hull_meV_per_atom": 80, "cohesive_energy_eV_per_atom": 4.63, "band_gap_eV": 0.0, "states_at_fermi_level_per_eV_per_atom": 0.79, "unenhanced_sommerfeld_coefficient_mJ_per_K2_per_mol_of_atoms": 1.87, "density_g_per_cm3": 8.84, "volume_Å3_per_atom": 24.09, "magnetic_order": "none", "formation_energy_with_spin_orbit_eV_per_atom": -0.362, "band_gap_with_spin_orbit_eV": 0.0, "states_at_fermi_level_with_spin_orbit_per_eV_per_atom": 0.83, "dimensions_of_bonding": 3, "is_polar": false, "nearest_neighbours_Å": {"Zr–In": 2.94, "Zr–Bi": 2.97}, "neighbours": {"Zr": "2 In at 2.94 and 3.10 Å, 4 Bi at 2.97 to 3.11 Å and 5 Zr (1 at 3.28, 2 at 3.35 and 2 at 3.80 Å)", "In": "8 Zr (4 at 2.94 and 4 at 3.10 Å)", "Bi": "8 Zr at 2.97 to 3.11 Å"}, "lowest_mixture_of_other_formulas": [{"formula": "Zr5InBi3", "space_group": "P6_3/mcm", "share_of_atoms": 0.714, "formation_energy_eV_per_atom": -0.477, "structure_is_from": "OQMD"}, {"formula": "Zr10In3Bi3", "space_group": "P-62m", "share_of_atoms": 0.254, "formation_energy_eV_per_atom": -0.429, "structure_is_from": "Alexandria"}, {"formula": "ZrIn", "space_group": "P4/mmm", "share_of_atoms": 0.032, "formation_energy_eV_per_atom": -0.434, "structure_is_from": "the Materials Project"}], "energy_above_that_mixture_meV_per_atom": 80}, "structure": {"cell": {"a": 8.753, "c": 8.805}, "sites": [["Zr", "16e", 0.0762, 0.1756, 0.2956], ["In", "4a", 0, 0, 0], ["Bi", "8d", 0.3765, 0.25, 0.125]], "relaxed_in": "r²SCAN", "before_relaxation": {"source": "a calculated one from the Alexandria database", "space_group": "I-42d", "cell": {"a": 8.789, "c": 8.827}, "sites": [["Zr", "16e", 0.0758, 0.1755, 0.2955], ["In", "4a", 0, 0, 0], ["Bi", "8d", 0.3759, 0.25, 0.125]]}}, "notes_on_the_results": {"notes": ["No lower state came from starting with parallel or opposed spins."]}, "run_times": {"relaxation_and_ground_state": ["The learned potential PET-MAD, first guess at the structure, which DFT may not use (14 atoms): 10 s on 4 vCPUs (Intel Xeon).", "r²SCAN single point, 6 runs (14 atoms): from 33 s (5×5×5 k-mesh, light settings) to 80 s (5×5×5 k-mesh, spin-polarised, light settings) on 4 vCPUs (Intel Xeon), summing to 5.7 min.", "r²SCAN single point, 5 runs (14 atoms, 5×5×5 k-mesh, spin-polarised, light settings): 18 to 54 s each on 16 vCPUs (Intel Xeon), summing to 2.6 min.", "r²SCAN relaxation (14 atoms, 5×5×5 k-mesh, 5 steps): 18 s on 16 vCPUs (Intel Xeon).", "r²SCAN single point with band energies (14 atoms, 192 k-points, bands at 94 k-points): 13 s on 16 vCPUs (AMD EPYC).", "r²SCAN single point with density of states (14 atoms, 4×4×4 k-mesh, 8×8×8 k-mesh for the density of states): 22 s on 16 vCPUs (Intel Xeon).", "r²SCAN+SOC single point with density of states (14 atoms, 4×4×4 k-mesh, 8×8×8 k-mesh for the density of states): 69 s on 16 vCPUs (Intel Xeon).", "Together these used 97 vCPU-minutes."]}}